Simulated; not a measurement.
{"material": "amorphous Si₅₀P₂₂B₁₇Zr₁₁ oxide", "family": "silicate glasses and oxynitrides", "design": {"base": "Si", "second": "Zr", "second_percent": 11, "third": "B", "third_percent": 17, "fourth": "P", "fourth_percent": 22, "nitrogen": 0}, "nominal_atomic_percent": {"B": 5.62, "O": 66.94, "P": 7.27, "Si": 16.53, "Zr": 3.64}, "method": "One cell of this glass, which learned potentials quenched from the melt and DFT then relaxed. One cell's values scatter about the glass's. Springs kept the hot anions from pairing. So fast a quench leaves more disorder than a real glass has, and the composition may really crystallise or unmix. VASP then calculated the cells in r²SCAN+rVV10 at one k-point, without spin. A cell counts as relaxed if no force is over 0.15 eV/Å. A learned potential proposes how the ions follow a strain or a field, and directions in which it slides are pinned. That can leave one cell's modulus a fifth too high. The moduli are Voigt's averages, an upper bound. Neighbours are counted within 1.32 times the cation's usual distance to its three nearest anions, and their means are over the cations. The mean bond length averages each kind of bond's median. The formation energy is from the elements' crystals and molecules, whose runs had their own cutoff and k-meshes, with no correction. The electrons' responses are plain r²SCAN's. The spectrum is of independent electrons on a finer mesh, with the empty bands raised by HSE06's shift. Tauc's line is fitted where α is 30,000 to 200,000 per cm, and no gap is given where it ends well below the cells' lowest transitions. The index is at 633 nm, from ε∞ in a finite field, with that spectrum's dispersion.", "check_against_measurements": {"summary": "Against measurements on dense films and bulk glasses of oxides and oxynitrides, this method's mean error, and its root-mean-square error in a change, were: density 1% low and 5% (45 cases); Young's modulus 18% low and 21% (29 cases); index 1% high and 3% (34 cases); dielectric constant κ 3% low and 37% (76 cases); Tauc gap 13% low and 23% (31 cases, and 1 with no value). Over amorphous materials of all sorts, they were 1% high and 2% for 50 bond lengths, and 1% high and 13% for 53 coordination numbers. No formation energy or thermal conductivity was compared.", "properties": {"density": {"bar": "met", "least_change_taken_as_resolved": "12%"}, "Young's modulus": {"bar": "missed, with an error in a change of 21% (23% among films), against a bar of 11% and 64% for predicting no change", "least_change_taken_as_resolved": "26%"}, "refractive index": {"bar": "missed, with an error in a change of 4.1% among films, against a bar of 3.5% and 19% for predicting no change", "least_change_taken_as_resolved": "7%"}, "dielectric constant κ": {"bar": "missed, with an error in a change of 37% (45% among films), against a bar of 15% and 90% for predicting no change", "least_change_taken_as_resolved": "57%"}, "Tauc gap": {"bar": "missed, with an error in a change of 23%, against a bar of 9% and 39% for predicting no change", "least_change_taken_as_resolved": "26%"}, "mean bond length": {"bar": "missed, with an error in a change of 2.7% among films, against a bar of 2% and 22% for predicting no change", "least_change_taken_as_resolved": "4%"}, "mean coordination number": {"bar": "missed, with an error in a change of 13% (15% among films), against a bar of 10% and 69% for predicting no change", "least_change_taken_as_resolved": "17%"}}}, "atoms_in_the_cell": {"B": 5, "O": 65, "P": 7, "Si": 16, "Zr": 4}, "density_g_per_cm3": 2.635, "youngs_modulus_gpa": 55.099, "mean_coordination": 4.031, "mean_bond_length_angstrom": 1.648, "formation_energy_ev_per_atom": -2.815, "static_dielectric_constant": 4.965, "refractive_index": 1.564, "tauc_gap_ev": 6.091, "bulk_modulus_gpa": 40.184, "shear_modulus_gpa": 21.668, "electronic_dielectric_constant": 2.41, "hse06_gap_between_levels_at_gamma_ev": 6.529, "failures": [], "structure_from_the_learned_potential": {"cubic_cell_side_angstrom": 11.044, "positions_angstrom": {"B": [[0.29, 8.565, 9.571], [8.913, 2.638, 6.591], [10.553, 0.666, 6.676], [0.266, 8.672, 4.751], [2.305, 4.001, 0.425]], "O": [[1.941, 4.793, 10.416], [1.989, 2.64, 0.41], [6.49, 5.682, 10.292], [1.443, 0.517, 2.873], [4.945, 5.865, 2.649], [9.146, 9.036, 1.207], [9.78, 3.637, 6.939], [3.887, 9.915, 8.905], [5.114, 8.13, 0.954], [7.842, 10.451, 2.78], [9.367, 6.226, 7.063], [10.132, 0.091, 2.026], [1.096, 2.683, 9.122], [6.318, 0.625, 9.747], [4.639, 8.531, 6.914], [3.04, 4.197, 8.151], [0.772, 1.141, 6.347], [10.49, 10.449, 7.141], [5.116, 10.76, 1.421], [3.136, 1.823, 7.403], [2.813, 10.391, 6.749], [4.977, 3.369, 6.729], [5.665, 8.292, 4.375], [4.647, 2.619, 9.152], [6.414, 5.011, 5.154], [0.472, 7.691, 10.591], [5.423, 2.203, 0.604], [6.964, 10.969, 4.946], [7.093, 3.159, 9.81], [0.963, 9.146, 2.051], [8.155, 0.205, 0.476], [3.039, 4.932, 4.055], [0.043, 1.079, 10.798], [2.977, 1.189, 4.901], [2.977, 4.481, 1.475], [8.093, 9.155, 7.189], [5.325, 10.821, 6.996], [10.83, 9.879, 4.247], [1.667, 3.872, 5.904], [7.849, 7.561, 5.244], [10.172, 8.59, 8.858], [1.579, 8.324, 4.464], [7.03, 9.125, 10.304], [8.777, 6.86, 10.776], [10.554, 7.919, 5.595], [10.611, 7.262, 3.044], [0.408, 5.115, 8.296], [8.726, 10.81, 9.065], [8.64, 1.594, 3.881], [0.626, 5.178, 3.989], [3.469, 9.221, 2.773], [1.609, 2.979, 3.517], [3.76, 1.75, 2.516], [1.297, 9.47, 9.265], [10.118, 5.182, 1.968], [6.714, 4.909, 7.827], [2.396, 6.858, 2.351], [8.941, 4.776, 9.184], [6.296, 1.404, 3.022], [3.051, 9.631, 0.272], [7.53, 6.925, 2.17], [9.357, 5.688, 4.474], [7.572, 2.874, 6.383], [2.408, 0.735, 9.938], [9.396, 1.369, 6.546]], "P": [[3.987, 3.016, 7.822], [8.832, 10.446, 1.585], [7.5, 0.697, 3.758], [4.192, 9.898, 7.379], [10.392, 5.786, 3.32], [1.749, 4.195, 4.488], [1.269, 1.725, 10.371]], "Si": [[9.872, 4.942, 7.881], [2.602, 10.14, 9.89], [9.334, 9.715, 8.026], [7.507, 10.613, 10.089], [2.47, 1.588, 3.431], [2.343, 0.863, 6.331], [1.569, 4.241, 8.936], [6.509, 4.108, 6.442], [4.253, 9.385, 1.348], [7.314, 4.708, 9.332], [5.924, 2.128, 10.118], [3.406, 5.596, 2.567], [2.126, 8.347, 2.929], [9.264, 6.947, 5.643], [0.325, 10.433, 2.816], [5.148, 1.247, 1.882]], "Zr": [[6.507, 9.224, 5.912], [6.458, 6.618, 3.796], [6.883, 7.344, 0.305], [10.154, 7.204, 0.895]]}}, "structure_relaxed_by_dft": {"cubic_cell_side_angstrom": 11.022, "positions_angstrom": {"B": [[0.22, 8.487, 9.667], [8.885, 2.631, 6.58], [10.526, 0.647, 6.688], [0.281, 8.711, 4.758], [2.33, 3.993, 0.426]], "O": [[1.971, 4.779, 10.389], [2.051, 2.617, 0.39], [6.365, 5.603, 10.233], [1.399, 0.616, 2.806], [5.03, 5.789, 2.558], [9.079, 9.013, 1.181], [9.728, 3.647, 6.939], [3.846, 9.782, 8.889], [5.134, 8.139, 1.132], [7.81, 10.431, 2.776], [9.346, 6.243, 7.067], [10.079, 0.081, 1.989], [1.134, 2.668, 9.102], [6.243, 0.624, 9.711], [4.613, 8.461, 6.873], [3.034, 4.203, 8.101], [0.772, 1.113, 6.355], [10.452, 10.405, 7.158], [5.17, 10.789, 1.446], [3.144, 1.825, 7.349], [2.81, 10.344, 6.755], [4.969, 3.381, 6.701], [5.664, 8.198, 4.324], [4.609, 2.628, 9.121], [6.421, 5.0, 5.085], [0.299, 7.62, 10.711], [5.443, 2.248, 0.6], [6.899, 10.916, 4.925], [7.075, 3.131, 9.707], [1.01, 9.183, 2.067], [8.081, 0.184, 0.465], [3.111, 4.966, 4.058], [0.076, 1.082, 10.786], [2.956, 1.129, 4.869], [2.957, 4.497, 1.492], [8.08, 9.06, 7.157], [5.316, 10.745, 7.021], [10.831, 9.918, 4.242], [1.677, 3.945, 5.892], [7.87, 7.543, 5.153], [10.131, 8.543, 8.873], [1.584, 8.339, 4.477], [6.868, 9.107, 10.264], [8.599, 6.935, 10.564], [10.538, 7.954, 5.592], [10.589, 7.256, 3.013], [0.395, 5.104, 8.3], [8.647, 10.734, 9.047], [8.659, 1.525, 3.934], [0.72, 5.225, 3.911], [3.478, 9.329, 2.851], [1.666, 3.023, 3.531], [3.784, 1.783, 2.52], [1.275, 9.355, 9.394], [10.057, 5.125, 2.021], [6.728, 4.931, 7.752], [2.521, 6.921, 2.384], [8.906, 4.781, 9.185], [6.333, 1.453, 3.034], [3.115, 9.632, 0.319], [7.645, 6.865, 2.041], [9.432, 5.671, 4.515], [7.545, 2.857, 6.331], [2.411, 0.693, 9.891], [9.38, 1.366, 6.565]], "P": [[3.972, 3.019, 7.783], [8.782, 10.414, 1.565], [7.49, 0.678, 3.772], [4.177, 9.822, 7.374], [10.418, 5.787, 3.326], [1.807, 4.247, 4.479], [1.304, 1.708, 10.346]], "Si": [[9.84, 4.949, 7.879], [2.597, 10.067, 9.913], [9.296, 9.647, 8.024], [7.413, 10.577, 10.058], [2.476, 1.61, 3.412], [2.341, 0.832, 6.314], [1.578, 4.238, 8.912], [6.497, 4.1, 6.385], [4.284, 9.434, 1.434], [7.275, 4.693, 9.273], [5.89, 2.138, 10.075], [3.466, 5.608, 2.553], [2.161, 8.392, 2.953], [9.276, 6.957, 5.642], [0.326, 10.462, 2.789], [5.18, 1.306, 1.892]], "Zr": [[6.488, 9.145, 5.876], [6.526, 6.565, 3.707], [6.746, 7.294, 0.229], [9.85, 7.075, 0.912]]}}, "run_times": ["melt and quench on the learned potential PET-MAD-S 1.6 (with VASP's single points, to correct its pressure), 6 runs (97 to 103 atoms): 8,226 to 16,694 s each on 4 vCPUs (AMD EPYC).", "r²SCAN+rVV10 relaxation in VASP, 6 runs (97 to 103 atoms): 270 to 1,710 s each on 16 vCPUs (AMD EPYC, Intel Xeon).", "r²SCAN response to a field in VASP, 4 runs (97 to 103 atoms): 805 to 2,243 s each on 16 vCPUs (AMD EPYC, Intel Xeon).", "r²SCAN response to a field in VASP (again, by damped steps, as the Born charges had missed their sum rule), 2 runs (97 atoms): 1,153 to 2,685 s each on 16 vCPUs (AMD EPYC, Intel Xeon).", "r²SCAN+rVV10 force constants in VASP, 4 runs (97 to 103 atoms): 440 to 1,108 s each on 16 vCPUs (AMD EPYC, Intel Xeon).", "r²SCAN+rVV10 elastic constants in VASP, 6 runs (97 to 103 atoms): 906 to 2,254 s each on 16 vCPUs (AMD EPYC).", "HSE06 levels in VASP, 4 runs (97 to 103 atoms): 142 to 266 s each on 16 vCPUs (Intel Xeon).", "r²SCAN optical spectrum in VASP, 4 runs (97 to 103 atoms): 474 to 1,687 s each on 16 vCPUs (AMD EPYC, Intel Xeon)."]}